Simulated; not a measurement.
{"formula": "ScCu4Zn", "space_group": "F-43m", "property": "relaxed structure and formation energy", "method": {"name": "r²SCAN", "program": "dft", "known_error": "On alloys and other crystals with few anions or none in our tests, it missed measured formation enthalpies by 0.05 eV per atom and volumes by 1.5% on average. Its competing phases and elements may have used any of our builds. Put on one zero, their energies agreed within 0.13 meV per atom in nine of ten, but about one magnetic run in fifty ended in another state."}, "notes": ["A learned potential took the relaxation's first steps, and DFT finished it. No distortion of lower symmetry was looked for, except any that an order of spins or orbitals brings, so the crystal may be unstable against one.", "The hull is built from a list of measured and predicted phases of these elements, in the same method. Most of those were relaxed by a learned potential and then loosely by DFT, which in a few left the potential's cell as it was.", "In our tests the cohesive energies of 22 transition metals missed by 0.4 eV per atom on average, and a compound carries its elements' errors in proportion.", "The states at the Fermi level are averaged over about 0.1 eV.", "The formation energy is relative to hcp Sc (ferromagnetic in r²SCAN, unlike the real metal; the moments lower that metal by about 40 meV per Sc atom), fcc Cu and hcp Zn.", "Our list of phases has no other structure of this formula, so none was compared."], "values": {"formation_energy_eV_per_atom": -0.23, "energy_above_hull_meV_per_atom": 0, "cohesive_energy_eV_per_atom": 3.74, "band_gap_eV": 0.0, "states_at_fermi_level_per_eV_per_atom": 0.47, "unenhanced_sommerfeld_coefficient_mJ_per_K2_per_mol_of_atoms": 1.12, "density_g_per_cm3": 7.47, "volume_Å3_per_atom": 13.5, "magnetic_order": "none", "dimensions_of_bonding": 3, "is_polar": false, "nearest_neighbours_Å": {"Cu–Cu": 2.42, "Cu–Zn": 2.85, "Sc–Cu": 2.85}, "neighbours": {"Sc": "12 Cu at 2.85 Å and 4 Zn at 2.97 Å", "Cu": "6 Cu (3 at 2.42 and 3 at 2.44 Å), 3 Zn at 2.85 Å and 3 Sc at 2.85 Å [icosahedron]", "Zn": "12 Cu at 2.85 Å and 4 Sc at 2.97 Å"}, "lowest_mixture_of_other_formulas": [{"formula": "Sc2Cu7Zn3", "space_group": "Cm", "share_of_atoms": 0.667, "formation_energy_eV_per_atom": -0.251, "structure_is_from": "our own calculations"}, {"formula": "ScCu5", "space_group": "F-43m", "share_of_atoms": 0.333, "formation_energy_eV_per_atom": -0.166, "structure_is_by_analogy": true}], "energy_above_that_mixture_meV_per_atom": -8}, "structure": {"cell": {"a": 6.869}, "sites": [["Sc", "4a", 0, 0, 0], ["Cu", "16e", 0.6244, 0.6244, 0.6244], ["Zn", "4c", 0.25, 0.25, 0.25]], "relaxed_in": "r²SCAN", "before_relaxation": {"source": "a calculated one from the Alexandria database", "space_group": "F-43m", "cell": {"a": 6.954}, "sites": [["Sc", "4a", 0, 0, 0], ["Cu", "16e", 0.6245, 0.6245, 0.6245], ["Zn", "4c", 0.25, 0.25, 0.25]]}}, "notes_on_the_results": {"notes": ["The relaxed crystal is itself among the listed phases, one from OQMD.", "No lower state came from starting with parallel or opposed spins."]}, "run_times": {"relaxation_and_ground_state": ["The learned potential PET-MAD, first guess at the structure, which DFT may not use (6 atoms): 14 s on 4 vCPUs (AMD EPYC).", "r²SCAN single point, 9 runs: from 6 s (6 atoms, 432 k-points, light settings) to 33 s (12 atoms, 256 k-points, spin-polarised, light settings) on 4 vCPUs (AMD EPYC), summing to 2.0 min.", "r²SCAN relaxation (6 atoms, 8×8×8 k-mesh, 4 steps): 10 s on 4 vCPUs (AMD EPYC).", "r²SCAN single point with band energies (6 atoms, 8×8×8 k-mesh, bands at 108 k-points): 16 s on 4 vCPUs (AMD EPYC).", "Together these used 11 vCPU-minutes."]}}